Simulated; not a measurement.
{"formula": "C15H20O4S", "space_group": "P-1", "property": "Bader charges", "method": {"name": "r²SCAN+rVV10, with Bader's analysis of the density", "program": "our DFT code", "known_error": "In our tests on over 100 crystals, our DFT code's and VASP's mean charges of an element differed by 0.01 e in the median, and by about 0.3 e at most, in perchlorates, where our DFT code's match a calculation with all the electrons."}, "notes": ["Sites are numbered by element in the order of the structure's list, and are given only where an element's atoms differ by 0.05 e or more.", "A Bader charge is not an oxidation state: in a salt it's usually smaller, and in an alloy it also counts how the atoms share the space.", "Our own script averages the atoms' charges, and gives any maximum of the density on a bond between two like atoms of a non-metal or metalloid to those atoms.", "The remaining notes are on the crystal's structure and ground state.", "In a crystal of molecules, the gap in r²SCAN+rVV10 was typically 35 to 45% narrower than by G₀W₀ in our tests."], "structure": {"cell": {"a": 7.485, "b": 9.544, "c": 10.82, "alpha": 115.47, "beta": 99.47, "gamma": 91.57}, "sites": [["C", "2i", 0.0101, 0.1994, 0.3161], ["C", "2i", 0.0383, 0.7459, 0.8965], ["C", "2i", 0.1279, 0.806, 0.8055], ["C", "2i", 0.1972, 0.7081, 0.9798], ["C", "2i", 0.2093, 0.8993, 0.3837], ["C", "2i", 0.2261, 0.5276, 0.66], ["C", "2i", 0.2471, 0.7474, 0.3535], ["C", "2i", 0.2616, 0.0186, 0.5187], ["C", "2i", 0.2849, 0.701, 0.7675], ["C", "2i", 0.2901, 0.4735, 0.7736], ["C", "2i", 0.3352, 0.7131, 0.459], ["C", "2i", 0.3392, 0.645, 0.8873], ["C", "2i", 0.3482, 0.9859, 0.6255], ["C", "2i", 0.3828, 0.8327, 0.5941], ["C", "2i", 0.47, 0.317, 0.0253], ["H", "2i", 0.0328, 0.1603, 0.0369], ["H", "2i", 0.0494, 0.8572, 0.6295], ["H", "2i", 0.0651, 0.3181, 0.3901], ["H", "2i", 0.0799, 0.5046, 0.6205], ["H", "2i", 0.1231, 0.1372, 0.275], ["H", "2i", 0.1387, 0.9245, 0.3011], ["H", "2i", 0.1516, 0.6238, 0.0148], ["H", "2i", 0.1909, 0.3651, 0.2304], ["H", "2i", 0.1858, 0.4057, 0.7912], ["H", "2i", 0.206, 0.6543, 0.2489], ["H", "2i", 0.2337, 0.1372, 0.541], ["H", "2i", 0.259, 0.8147, 0.0723], ["H", "2i", 0.2826, 0.9815, 0.9701], ["H", "2i", 0.2981, 0.4846, 0.5733], ["H", "2i", 0.3672, 0.5957, 0.4365], ["H", "2i", 0.386, 0.0759, 0.7318], ["H", "2i", 0.3667, 0.3675, 0.087], ["H", "2i", 0.4103, 0.4105, 0.7565], ["H", "2i", 0.4324, 0.1914, 0.9663], ["H", "2i", 0.4673, 0.3658, 0.9504], ["O", "2i", 0.0838, 0.3925, 0.185], ["O", "2i", 0.1957, 0.966, 0.887], ["O", "2i", 0.4122, 0.342, 0.3278], ["O", "2i", 0.4368, 0.0748, 0.1511], ["S", "2i", 0.4748, 0.7837, 0.7292]], "relaxed_in": "r²SCAN+rVV10", "starting_structure": "a measured one from the Crystallography Open Database"}, "values": {"mean_charges_e": {"C": 0.03, "H": 0.1, "O": -1.28, "S": 2.56}, "charges_of_unlike_sites_e": {"C1": -0.02, "C2": 0.51, "C3": 0.55, "C4": -0.01, "C5": -0.04, "C6": -0.01, "C7": -0.02, "C8": -0.02, "C9": -0.17, "C10": -0.01, "C11": -0.03, "C12": 0.05, "C13": -0.01, "C14": -0.23, "C15": -0.03, "H1": 0.06, "H2": 0.03, "H3": 0.02, "H4": 0.04, "H5": 0.02, "H6": 0.07, "H7": 0.03, "H8": 0.6, "H9": 0.02, "H10": 0.09, "H11": 0.06, "H12": 0.03, "H13": 0.61, "H14": 0.04, "H15": 0.11, "H16": 0.1, "H17": 0.03, "H18": 0.01, "H19": 0.04, "H20": 0.01, "O1": -1.17, "O2": -1.16, "O3": -1.39, "O4": -1.39}, "mean_basin_volumes_Å3": {"C": 9.3, "H": 6.1, "O": 15.9, "S": 6.8}}, "ground_state": {"method": "r²SCAN+rVV10", "program": "our DFT code", "energy_above_hull_meV_per_atom": 180, "magnetic_order": "none"}, "notes_on_the_results": {"notes": ["The basins leave out 3% of the cell, where the density is under 0.001 electrons per bohr³.", "The remaining notes are on the crystal's structure and ground state.", "Its volume ends 6% smaller than in the measured structure from which it began. The calculation leaves out thermal and zero-point expansion."]}, "run_times": {"this_property": ["Our DFT code, r²SCAN+rVV10 single point with Bader charges (80 atoms, 60 k-points): 75 s on 16 vCPUs (Intel Xeon)."]}}